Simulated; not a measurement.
{"formula": "Ag3BiSe4", "space_group": "I-42m", "property": "band gap", "method": {"name": "HSE06, without phonons or spin–orbit coupling, but for the values that name the coupling", "program": "dft", "known_error": "In our tests HSE06 closed several narrow gaps, of up to 0.3 eV, and an optical one of 0.75 eV. A zero can also be false where the real crystal has a lower symmetry."}, "notes": ["The calculation keeps the crystal's symmetry, so it could miss a gap that needs orbitals or charges to order, or atoms to pair."], "values": {"band_gap_eV": 0.0, "band_gap_with_spin_orbit_eV": 0.0}, "structure": {"cell": {"a": 6.072, "c": 12.057}, "sites": [["Ag", "2a", 0, 0, 0], ["Ag", "4d", 0, 0.5, 0.25], ["Bi", "2b", 0, 0, 0.5], ["Se", "8i", 0.2429, 0.2429, 0.1294]], "relaxed_in": "r²SCAN+rVV10", "starting_structure": "a calculated one from the Alexandria database"}, "ground_state": {"method": "r²SCAN+rVV10", "program": "dft", "energy_above_hull_meV_per_atom": 148, "band_gap_eV": 0.0, "band_gap_with_spin_orbit_eV": 0.0, "magnetic_order": "none"}, "notes_on_the_results": {"notes": ["When HSE06 is made self-consistent with spin–orbit coupling, there is still no gap.", "The remaining notes are on the crystal's structure and ground state.", "Another structure of this formula, one from Alexandria in space group C2/m, lies 121 meV per atom below the crystal."]}, "run_times": {"this_property": ["HSE06 single point with band energies (8 atoms, 75 k-points, bands at 4 k-points): 27 s on 16 vCPUs (AMD EPYC).", "HSE06 single point (8 atoms, 75 k-points): 23 s on 16 vCPUs (AMD EPYC).", "r²SCAN+SOC single point with band energies (8 atoms, 147 k-points, with a search for the band edges over many further k-points): 25 s on 16 vCPUs (AMD EPYC).", "HSE06+SOC single point with band energies (8 atoms, 75 k-points, bands at 3 k-points): 4.6 min on 32 vCPUs (Intel Xeon).", "r²SCAN single point, 2 runs (8 atoms): 9 s (75 k-points) and 18 s (392 k-points) on 4 vCPUs.", "r²SCAN single point with band energies (8 atoms, 200 k-points, bands at 112 k-points): 11 s on 16 vCPUs (AMD EPYC).", "Together these used 2.8 vCPU-hours."]}}